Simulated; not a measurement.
{"formula": "NaBi(SeO4)2", "space_group": "C2/m", "property": "spin–orbit splittings at the band edges", "method": {"name": "r²SCAN with spin–orbit coupling", "program": "dft", "known_error": "In our tests on 11 semiconductors with no atom heavier than tellurium, r²SCAN's split-off energies were typically 5% under the measured ones (in Carrier and Wei, arXiv:cond-mat/0403409), while its gaps are usually too narrow, and its spin splittings have had only one test against measurement (Sakano et al., arXiv:1205.3005)."}, "notes": ["The bands, and so the gap, were made self-consistent with spin–orbit coupling, with no atom moved.", "The crystal has an inversion, which with time reversal keeps every level twofold, so no band's spins are split.", "Coordinates of k are in the reciprocal axes of the conventional cell.", "The remaining notes are on the crystal's structure and ground state.", "With spin–orbit coupling a gap in r²SCAN is usually too narrow, so it needn't be nearer the real one than the gap without."], "structure": {"cell": {"a": 8.613, "b": 5.729, "c": 7.567, "beta": 90.36}, "sites": [["Na", "2a", 0, 0, 0], ["Bi", "2c", 0, 0, 0.5], ["Se", "4i", 0.364, 0, 0.2518], ["O", "4i", 0.26, 0, 0.0754], ["O", "4i", 0.2669, 0, 0.4408], ["O", "8j", 0.0232, 0.2636, 0.7413]], "relaxed_in": "r²SCAN", "starting_structure": "a calculated one, made by putting other elements into a structure from the Materials Project or the Crystallography Open Database and relaxing it with the learned potential PET-OMat"}, "values": {"r²SCAN_gap_without_the_coupling_eV": 3.69, "r²SCAN_gap_with_the_coupling_eV": 3.19, "valence_top_at": "near k = (0, 0.42, 0.08)", "conduction_bottom_at": "zone-boundary point k = (0, 0, 0.5)", "valence_spin_splitting_meV": 0, "valence_spin_splitting_coefficient_α_eV_Å": 0, "conduction_spin_splitting_meV": 0, "conduction_spin_splitting_coefficient_α_eV_Å": 0}, "ground_state": {"method": "r²SCAN", "program": "dft", "energy_above_hull_meV_per_atom": 23, "magnetic_order": "none"}, "notes_on_the_results": {"notes": ["Without the coupling, neither edge is a threefold level that lies clear of the other bands, so no split-off energy is given.", "The remaining notes are on the crystal's structure and ground state.", "The crystal lies 23 meV per atom above another structure of this formula, one from OQMD in space group I-4.", "Without spin–orbit coupling, a wide gap in r²SCAN of an oxide of Bi is typically within about 10% of the measured edge of absorption."]}, "run_times": {"this_property": ["r²SCAN+SOC single point with band energies (12 atoms, 48 k-points, with a search for the band edges over many further k-points): 8 s on 16 vCPUs (AMD EPYC)."]}}